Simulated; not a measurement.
{"formula": "CoSn", "space_group": "C2/m", "property": "Mössbauer parameters", "of": {"nucleus": "119Sn"}, "method": {"name": "r²SCAN", "program": "dft", "known_error": "In our tests its isomer shifts missed 27 measured ones by 0.12 mm/s on average, and its splittings were typically a quarter off, and too large for tin(II)."}, "notes": ["The parameters are for atoms at rest. Velocities are for the γ ray of 23.87 keV. The splitting has the sign of eQVzz, for the excited level's tabulated quadrupole moment Q of −132 mb (Stone, IAEA, INDC(NDS)-0833, 2021). A site's number counts its element's sites in the structure's order.", "The hyperfine field rests on the calculated magnetic order, leaves out its orbital and dipolar parts, and isn't given as a value. At Sb in Pd₂MnSb it was 15% too large (Phys. Rev. C 13, OSTI 7362589).", "The isomer shift is against CaSnO₃ or SnO₂, from the density at the nucleus by a straight line that is fitted to the measured shifts of 27 sites. How well it ranks similar crystals hasn't been tested.", "Spin–orbit coupling is left out, which can move the gradients at and beside Sn. In our tests it moved some heavy elements' by next to nothing, and Bi's in Bi₂Se₃ by over half.", "The gradients are those of the magnetic state, whose order, uneven filling of the orbitals or slight distortion can give a site a gradient or an asymmetry that the structure's symmetry forbids.", "The remaining notes are on the crystal's structure and ground state.", "r²SCAN puts the magnetic metals Cr, Fe and Co too low in energy beside many of their compounds, so one that has been made can seem unstable, most of all where that element is among its competing phases. r²SCAN puts grey tin, the reference for Sn, about 0.1 eV per atom too far below white tin, the metal (against the real difference in Mehl et al., arXiv:2010.07168). So a metal's formation energy can be about 0.1 eV too high for each Sn atom, as our fit to measured intermetallics also finds, with a wide scatter. That changes its energy above the hull only where elemental Sn is a competing phase.", "r²SCAN can give a metal moments that are too large, or that the real one lacks, and can choose the wrong order."], "caution": "The crystal's structure or ground state is in some doubt; see the notes after the results.", "structure": {"cell": {"a": 12.673, "b": 4.082, "c": 5.228, "beta": 102.58}, "sites": [["Co", "2a", 0, 0, 0], ["Co", "2c", 0, 0, 0.5], ["Co", "4i", 0.2122, 0, 0.3616], ["Sn", "4i", 0.1772, 0, 0.8367], ["Sn", "4i", 0.4278, 0, 0.7072]], "relaxed_in": "r²SCAN", "starting_structure": "a calculated one from the Alexandria database"}, "values": {"sites": {"Sn1": {"isomer_shift_mm_per_s": 1.75, "quadrupole_splitting_mm_per_s": -1.44, "Vzz_1e21_V_per_m2": 17.1, "asymmetry": 0.35, "Vzz_axis": "along b", "contact_hyperfine_field_T": null}, "Sn2": {"isomer_shift_mm_per_s": 1.69, "quadrupole_splitting_mm_per_s": 1.57, "Vzz_1e21_V_per_m2": -19.0, "asymmetry": 0.06, "Vzz_axis": "at 34° to its shortest bond (to Co)", "contact_hyperfine_field_T": null}}, "mean_isomer_shift_mm_per_s": 1.72}, "ground_state": {"method": "r²SCAN", "program": "dft", "energy_above_hull_meV_per_atom": 90, "magnetic_order": "antiferromagnetic", "kind_of_order_is_decided_in_this_method": false}, "notes_on_the_results": {"notes": ["At Sn1 the calculation gives a contact hyperfine field of size 7.1 T.", "At Sn2 the calculation gives a contact hyperfine field of size 6.7 T.", "By Löwdin's projections, Sn1's valence shell holds 1.45 s and 2.83 p electrons, of which the p orbital along the axis of Vzz holds 0.83 electrons, and the two across it 1.00 each on average; Sn2's valence shell holds 1.45 s and 2.86 p electrons, of which the p orbital along the axis of Vzz holds 1.09 electrons, and the two across it 0.88 each on average. These counts move charge from anions to cations, so they compare only between sites with like neighbours, and to about 0.03 electron. In our tests such counts followed large changes of a gradient, but not always those of about 10%. In a few test crystals an s electron was worth about +3.6 mm/s of shift, and a p electron −0.4.", "The remaining notes are on the crystal's structure and ground state.", "Another structure of this formula, one from the Materials Project in space group P6/mmm, lies 24 meV per atom below the crystal.", "The magnetic order is undecided, since the lowest states are too close to rank with confidence.", "In its magnetic order, a distortion strains the crystal by up to 0.6% and shifts atoms by up to 0.08 Å, which is averaged out in the structure that is given."]}, "run_times": {"this_property": ["r²SCAN single point with electric field gradients, 2 runs (16 atoms, spin-polarised): 2.2 min (350 k-points) and 4.5 min (756 k-points) on 16 vCPUs (AMD EPYC).", "r²SCAN single point (16 atoms, 384 k-points, spin-polarised): 3.1 min on 16 vCPUs (AMD EPYC).", "Together these used 2.6 vCPU-hours."]}}